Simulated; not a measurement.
{"property": "XPS core-level shifts at a defect", "host": "α-Al₂O₃", "formula": "Al2O3", "space_group": "R-3c", "defect": "C on a site of Al next to Ge on a site of Al", "symbol": "C_Al–Ge_Al(+2)", "charge": 2, "series": ["Core-level shifts of Ge in α-Al₂O₃", "Core-level shifts of C in α-Al₂O₃", "Core-level shifts of the host's atoms around a guest on a site of Al next to Ge on a site of Al in α-Al₂O₃"], "method": "Every value is calculated by DFT, and not measured, in the plane-wave PAW program VASP 6.6.1. The cell has 190 sites, on a lattice from r²SCAN in our DFT code, with one mean-value k-point, a cutoff of 410 eV, a finer grid for the density than usual and the PAW files Al_GW, C, Ge_d_GW and O. The start is the lowest state of this charge in an earlier search of many sites, shapes and spins, in r²SCAN and HSE06. Its relaxation is in the meta-GGA r²SCAN, as a closed shell. That state's bonds, charges and core levels are used to choose at most three atoms, within 5.5 Å of the defect. On that structure, r²SCAN, the screened hybrid HSE06 and the GGA PBEsol give each one's binding energy as the difference of two total energies (ΔSCF), without and with a whole core hole. Its electron leaves the cell, the valence electrons relax, and the atoms and the other core electrons are held. The hole has no spin, and there is no spin–orbit coupling. Such an energy holds a constant of the PAW file, so only its shift is given, from a reference in the same supercell. Our own code aligns each cell with the perfect one by its far atoms' core levels, and takes out the potential of a charged defect's images, as Kumagai and Oba's point charges (Phys. Rev. B 89, 195205) in the crystal's calculated static permittivity. Bader charges are from critic2, with the smooth valence density summed in the whole density's basins, so they can differ from all-electron ones. The warm-ups start from neutral atoms' density, which in a charged cell draws a harmless warning from VASP's mixer (BRMIX).", "definitions": "A positive shift is to a higher binding energy. It's that between two peaks of one sample, with one Fermi level, in the limit of few defects. A defect that moves the Fermi level also moves all the peaks together, which isn't counted. A charged defect's own potential is counted, with no screening by free carriers or by a nearby defect of the other sign. The initial-state part is from the Kohn–Sham core level in the ground state, and the screening part is the rest, which is negative where the electrons screen the hole better than at the reference. The final state is the one that an SCF with a closed shell reached, and there are no satellites, widths or intensities. Few atoms lie beside a dilute defect, so a shift doesn't show that its peak could be seen. A small v is a vacancy.", "lab_check": "This method missed its lab check, whose mark was a mean miss of 25%. On 36 shifts of a host's atom with one or two known bonds changed, r²SCAN's mean miss was 0.63 eV, or 56% of the measured shifts' mean size (59% in HSE06 and 52% in PBEsol). Of the 34 that were measured at 0.3 eV or more, it gave 33 the right sign and 1 almost no shift, but it gave the smaller shift of Si–H in silicon the wrong sign. All are lines of O, C, Si, Ge or As, so no metal's line was checked, and none was measured at a lone defect in a bulk crystal. They are of the same bond at a surface, at an interface or in a film, where its strain, screening and charge differ. Our shift was too large in 13 of the 14 where our defect was charged (mostly O–H), and too small in 15 of the 22 where it was neutral. On 6 shifts between two forms of a guest, mostly in heavily doped or implanted samples, r²SCAN's mean miss was 2.55 eV (89%), with every sign right. Most of that miss is from two shifts in SiO₂ between forms of opposite charge, which it made about 2.5 times too large.", "known_error": "In our tests in r²SCAN, a cell about twice as large moved 35 shifts at 16 charged defects by a mean 0.02 eV (1.5% of their mean size) and at most 0.08, and 12 shifts at 6 neutral ones by a mean 0.04 eV (6%) and at most 0.15, at a deep defect in silicon. A cutoff of 600 eV with harder PAW files for the light elements moved 20 shifts by a mean 0.01 eV (0.7%). Like atoms' core levels in the perfect cells differ by up to 0.04 eV, and mostly by under 0.01, so a shift of under 0.1 eV means little. Searching 61 defects again, with three times the random moves, found a lower state at 7 of their 183 stable charges (4%).", "lines": [{"line": "Ge 2p", "atom": "Ge1", "which": "the defect's own Ge", "neighbours_in_r²SCAN": "6 O at 1.87 to 1.93 Å", "Bader_charge_in_r²SCAN_e": 2.56, "against": "the line of Ge_Al(+1) in the same crystal", "shift_eV": {"r²SCAN": -0.39, "HSE06": -0.4, "PBEsol": -0.35}, "agreement_between_methods": "The three methods agree on the sign. They span 0.05 eV, or 13% of their mean size.", "parts_in_r²SCAN_eV": {"initial_state": -0.45, "screening": 0.06}, "alignment_and_images_included_in_r²SCAN_eV": 0.25, "reference_sites_in_r²SCAN": [{"neighbours": "6 O at 1.85 to 1.96 Å", "Bader_charge_e": 2.52}]}, {"line": "C 1s", "atom": "C2", "which": "the defect's own C", "neighbours_in_r²SCAN": "3 O at 1.30 Å", "Bader_charge_in_r²SCAN_e": 2.34, "against": "the line of C_Al(+1) in the same crystal", "note": "With the hole the lowest empty level lies only 0.20 eV in r²SCAN and 0.18 eV in PBEsol above the highest filled one, at this k-point, and the far atoms feel only part of the charge that they do of a hole in the perfect crystal (70% in PBEsol). So some charge may have fallen towards that hole, or another final state may lie close by, and this shift is less sure. With the hole in the reference the lowest empty level lies only 0.16 eV in r²SCAN and 0.13 eV in PBEsol above the highest filled one, at this k-point. So some charge may have fallen towards that hole, or another final state may lie close by, and this shift is less sure.", "shift_eV": {"r²SCAN": 0.33, "HSE06": 0.3, "PBEsol": 0.33}, "agreement_between_methods": "The three methods agree on the sign. They span 0.03 eV, or 9% of their mean size.", "parts_in_r²SCAN_eV": {"initial_state": 0.28, "screening": 0.05}, "alignment_and_images_included_in_r²SCAN_eV": 0.29, "reference_sites_in_r²SCAN": [{"neighbours": "3 O at 1.30 Å", "Bader_charge_e": 2.35}]}, {"line": "O 1s", "atom": "O4", "which": "the O whose bonds the defect changes most, or one of several such, which is on or near a site of its own, 1.3 Å from the nearest part of the defect", "neighbours_in_r²SCAN": "1 C at 1.30 Å and 1 Al at 2.02 Å", "Bader_charge_in_r²SCAN_e": -1.39, "against": "the line of O in the perfect crystal", "shift_eV": {"r²SCAN": 3.15, "HSE06": 3.16, "PBEsol": 3.0}, "agreement_between_methods": "The three methods agree on the sign. They span 0.16 eV, or 5% of their mean size.", "parts_in_r²SCAN_eV": {"initial_state": 3.24, "screening": -0.09}, "alignment_and_images_included_in_r²SCAN_eV": 0.58, "reference_sites_in_r²SCAN": [{"neighbours": "4 Al at 1.86 to 1.97 Å", "Bader_charge_e": -1.68}]}], "structure_in_r²SCAN": {"shape": "One Ge lies on a 6-fold site of Al, with 6 O at 1.87 to 1.93 Å. One C lies 0.87 Å from a 6-fold site of Al, with 3 O at 1.30 Å. Those two atoms are 3.36 Å apart.", "largest_force_eV_per_Å": 0.03, "nearest_and_most_shifted_atoms": {"columns": "atom, x, y and z (Å from the defect's middle), Bader charge (e), and initial-state shift (eV; Al 2p, C 1s, Ge 2p and O 1s) from its own site in the perfect crystal, or for one of the defect's own atoms from its reference", "rows": ["Ge1 0.000 0.000 -1.680 +2.56 -0.45", "C2 0.001 0.000 1.681 +2.34 +0.28", "O3 -1.300 -0.006 1.700 -1.39 +3.24", "O4 0.646 1.130 1.700 -1.39 +3.24", "O5 0.657 -1.123 1.700 -1.39 +3.24", "O6 -0.775 -1.339 -0.622 -1.53 +0.33", "O7 -0.772 1.341 -0.622 -1.53 +0.33", "O8 1.547 -0.002 -0.622 -1.53 +0.33", "O9 -1.643 0.106 -2.680 -1.56 +0.85", "O10 0.730 -1.477 -2.680 -1.56 +0.85", "O11 0.914 1.370 -2.680 -1.56 +0.85", "O12 1.666 0.084 3.848 -1.68 +0.81", "O13 -0.760 -1.484 3.848 -1.68 +0.81", "O14 -0.905 1.401 3.849 -1.68 +0.81", "Al15 -2.412 1.404 -1.379 +2.52 +0.30", "Al16 -0.009 -2.791 -1.379 +2.52 +0.30", "Al17 2.460 1.340 2.561 +2.52 +0.98", "Al18 -2.390 1.461 2.561 +2.52 +0.98", "Al19 -0.070 -2.800 2.561 +2.52 +0.98", "O20 0.715 3.899 1.668 -1.68 +0.88", "O21 -3.734 -1.330 1.668 -1.68 +0.88"]}, "references": {"C_Al(+1)": "One C lies 0.86 Å from a 6-fold site of Al, with 3 O at 1.30 Å.", "Ge_Al(+1)": "One Ge lies on a 6-fold site of Al, with 6 O at 1.85 to 1.96 Å."}, "primitive_cell_Å": ["-4.7596 0.0000 0.0000", "2.3798 -4.1219 0.0000", "-2.3798 1.3740 4.3321"], "supercell_matrix": [[-2, -3, -1], [0, 2, -1], [3, 0, -1]], "nearest_image_Å": 12.7}, "run_times": ["r²SCAN relaxation in VASP, with core levels and a triplet's single point, 3 runs (190 atoms): 900 to 1,253 s each on 16 vCPUs (AMD EPYC).", "r²SCAN relaxation of the perfect cell in VASP, with core levels (190 atoms): 185 s on 16 vCPUs (Intel Xeon).", "r²SCAN single point in VASP, and its Bader charges in critic2, 4 runs (190 atoms): 328 to 443 s each on 16 vCPUs (AMD EPYC, Intel Xeon).", "r²SCAN single points without a core hole and with each, in VASP, from a semilocal warm-up, 4 runs (190 atoms): 386 to 2,047 s each on 16 vCPUs (AMD EPYC).", "HSE06 single point without a core hole, in VASP, from a semilocal warm-up, 4 runs (190 atoms): 898 to 1,677 s each on 16 vCPUs (AMD EPYC, Intel Xeon).", "HSE06 single point with a core hole, in VASP, from a semilocal warm-up, 6 runs (190 atoms): 1,049 to 1,306 s each on 16 vCPUs (AMD EPYC, Intel Xeon).", "PBEsol single points without a core hole and with each, in VASP, from a semilocal warm-up, 4 runs (190 atoms): 163 to 692 s each on 16 vCPUs (AMD EPYC, Intel Xeon).", "PBEsol single point without a core hole, in VASP, from a semilocal warm-up (190 atoms): 137 s on 16 vCPUs (AMD EPYC)."]}